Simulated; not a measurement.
{"formula": "Y2WO6", "space_group": "P2_12_12_1", "property": "point defect", "of": {"defect": "Fe on W's site"}, "method": {"name": "r²SCAN supercell at one k-point, searched from several starting structures in PBEsol, corrected for its size, and set against HSE06's band edges", "program": "VASP 6.6.1, with our DFT code for the band edges and the permittivity, and pydefect 0.10.1 for the correction", "known_error": "Twenty-nine levels of Ti to Cu, nearly all in tetrahedral semiconductors, were 0.2 eV from measured ones on average, but both in gaps of over 3.5 eV were 0.8 too high; formation energies were 0.5 eV off for Schottky and Frenkel pairs, nearly all in halides, and a like calculation of neutral oxygen vacancies was 0.8 eV off."}, "notes": ["Charges from +2 to −4 were calculated, in a supercell of 72 atoms whose images lie 10.4 Å apart. There, at one mean-value k-point, away from Γ, VASP relaxed 36 defect structures with PBEsol, and then, with r²SCAN, the best at each charge that the defect held. A relaxation stops, often at its first step in the second functional, once it is predicted to gain under 4 meV more in the first or 8 meV in the second, and that gain is counted. One that runs out of steps may have up to 50 meV left. The size correction (after Kumagai and Oba) uses a static permittivity of 16.9 to 19.6 by axis.", "The band edges are HSE06's, by our DFT code, 5.0 eV apart. Aligned by the mean electrostatic potential, HSE06's valence-band top lies 0.74 eV below r²SCAN's, and its conduction-band bottom 0.44 eV above r²SCAN's, whose gap is 3.81 eV with the supercell's settings. These values leave out spin–orbit coupling, which narrows the ground state's gap by 0.08 eV. Unless it is said below, a deep level stays put while those edges move, so its depth changes by that edge's shift.", "Only the nearest neighbours are listed, so longer bonds may be left out.", "The remaining notes are on the crystal's structure and ground state.", "A real form can lie above another if it is made at high pressure or temperature. DFT can also misrank two forms, as r²SCAN puts rutile above anatase, and hcp Co above bcc.", "In a wide-gap oxide of Ti, V, Nb, Ta, Mo or W, the gap in r²SCAN is typically 0 to 15% below the measured edge of absorption, by our tests."], "caution": "Some of these results are doubtful; see the notes after them.", "structure": {"cell": {"a": 5.22, "b": 9.049, "c": 9.905}, "sites": [["Y", "4a", 0.0196, 0.103, 0.4656], ["Y", "4a", 0.0369, 0.2195, 0.8719], ["W", "4a", 0.0392, 0.495, 0.3471], ["O", "4a", 0.0827, 0.8439, 0.0307], ["O", "4a", 0.1749, 0.9528, 0.2965], ["O", "4a", 0.1831, 0.6374, 0.8194], ["O", "4a", 0.1932, 0.6392, 0.2365], ["O", "4a", 0.2307, 0.1129, 0.0679], ["O", "4a", 0.2525, 0.4102, 0.9936]], "relaxed_in": "r²SCAN", "starting_structure": "a measured one from the Crystallography Open Database"}, "values": {"stable_charges": null, "transition_levels": null}, "ground_state": {"method": "r²SCAN", "program": "our DFT code", "energy_above_hull_meV_per_atom": 16, "magnetic_order": "none"}, "notes_on_the_results": {"notes": ["The defect's levels aren't settled, since at a charge of −4 a run didn't finish or didn't settle.", "The study goes on without counting those runs of the defect, so none of the numbers below is settled. That leaves no calculated state at a charge of −4, though one there may be stable. It may lie far lower, so any formation energy below may be far too high, and any charge beyond those that were calculated is a guess. As the Fermi level rises through the gap, the defect's charge goes from +2 to +1, then 0, then −1, then −2, then −3. (+2/+1) lies 0.81 eV above the valence-band top and 4.18 eV below the conduction-band bottom. (+1/0) lies 0.92 eV above the valence-band top and 4.06 eV below the conduction-band bottom. (0/−1) lies 1.59 eV above the valence-band top and 3.40 eV below the conduction-band bottom. (−1/−2) lies 2.90 eV above the valence-band top and 2.08 eV below the conduction-band bottom. (−2/−3) lies 3.40 eV above the valence-band top and 1.58 eV below the conduction-band bottom.", "At a charge of −3, with five unpaired electrons and 83% of the atoms' spin on one Fe, it has 6 O at 1.93 to 2.14 Å, where W had 6 O at 1.85 to 2.01 Å. At a charge of −2, with four unpaired electrons and 86% of the atoms' spin on one Fe, it has 6 O at 1.80 to 2.16 Å, where W had 6 O at 1.85 to 2.01 Å. At a charge of −1, with three unpaired electrons and 86% of the atoms' spin on one Fe, it has 6 O at 1.79 to 1.95 Å, where W had 6 O at 1.85 to 2.01 Å. At a charge of 0, with four unpaired electrons and 64% of the atoms' spin on one Fe, it has 6 O at 1.79 to 1.95 Å, where W had 6 O at 1.85 to 2.01 Å. At a charge of +1, with five unpaired electrons and 51% of the atoms' spin on one Fe, it has 6 O at 1.79 to 1.88 Å, where W had 6 O at 1.85 to 2.01 Å.", "Formation energy, not settled: 1.37 eV with the Fermi level in mid-gap (0.55 eV at the valence-band top and −4.79 eV at the conduction-band bottom), under the conditions of growth that favour the defect most, with chemical potentials, counted from the elements at 0 K, of −2.66 eV for Fe and −6.86 eV for W, in equilibrium with O₂ gas at 1000 K and 1 bar, solid Y₃Fe₅O₁₂ from the Materials Project and solid Y₆WO₁₂ from the Materials Project. Where the energy is below zero, the defect would form until it had moved the Fermi level.", "At a charge of −2 the defect can capture a hole from the valence-band top, which frees 2.90 eV. Its luminescence isn't settled, since its levels aren't, so these numbers are only for information. The atoms then move, by 1.9 amu^½ Å in mass-weighted distance, and give 1.02 eV to phonons, so the emission peaks at 1.88 eV. Of that relaxation, 0.33 eV is the correction for the cell's size, mostly for the ions' polarisation beyond it. The motion and its forces are only those within the cell. By the forces that set off that motion, the phonons' mean energy is 57 meV, and so the Huang–Rhys factor is 18. That makes the band 0.57 eV wide at half its height in the cold, and 0.63 eV at 300 K. The two states' parabolas cross 0.86 eV up, which is the classical barrier to capture without light. Any error in HSE06's gap passes into these energies.", "Where Fe has a partly filled d or f shell, its levels are less sure, since r²SCAN misplaces such a shell. The spin isn't settled, since with three unpaired electrons the charge of +1 lies only about 0.01 eV higher than with five.", "The remaining notes are on the crystal's structure and ground state.", "The crystal lies 16 meV per atom above another structure of this formula, one from the Materials Project in space group P2/c."]}, "run_times": {"this_property": ["Our DFT code, r²SCAN single point (36 atoms, 24 k-points): 27 s on 4 vCPUs (AMD EPYC).", "Our DFT code, HSE06 single point with band energies (36 atoms, 12 k-points, bands at 3 k-points): 3.7 min on 16 vCPUs (AMD EPYC).", "Our DFT code, r²SCAN single point with band energies (36 atoms, 54 k-points, bands at 4 k-points): 15 s on 16 vCPUs (AMD EPYC).", "Our DFT code, r²SCAN DFPT Γ-point phonons, permittivity and Born charges with their ground state (36 atoms, 24 k-points, further k-points of its own for the field's response): 2.8 min on 16 vCPUs (AMD EPYC).", "pydefect, finite-size charge corrections, 41 runs: 2 to 3 s each on 4 vCPUs, summing to 87 s.", "Its runs, timed or not, include those on the perfect crystal, and any on an element, but not those behind its hull of competing phases."]}}